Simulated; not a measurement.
{"formula": "SrPtAl4", "space_group": "Cmcm", "property": "electric field gradients and quadrupole couplings", "method": {"name": "r²SCAN", "program": "dft", "known_error": "These runs use's own PAW data, which differ from the ground state's."}, "notes": ["The gradients are for atoms at rest. Vzz is the tensor's principal value of largest size. A coupling is the size of eQVzz/h, for the isotope's tabulated quadrupole moment Q (Stone, IAEA, INDC(NDS)-0833, 2021). A site's number counts its element's sites in the structure's order.", "Spin–orbit coupling is left out, which can move the gradients at and beside Pt. In our tests it moved some heavy elements' by next to nothing, and Bi's in Bi₂Se₃ by over half.", "We haven't compared a gradient at Pt with measurement, so the known error doesn't cover it."], "caution": "Some of these results are doubtful; see the notes after them.", "structure": {"cell": {"a": 4.274, "b": 16.289, "c": 6.833}, "sites": [["Sr", "4c", 0, 0.3809, 0.25], ["Pt", "4c", 0, 0.7221, 0.25], ["Al", "4a", 0, 0, 0], ["Al", "4c", 0, 0.5725, 0.25], ["Al", "8f", 0, 0.1893, 0.0541]], "relaxed_in": "r²SCAN", "starting_structure": "a calculated one from the Alexandria database"}, "values": {"sites": {"Sr": {"Vzz_1e21_V_per_m2": 4.84, "asymmetry": 0.19, "isotope": "87Sr", "quadrupole_coupling_size_MHz": 35.7, "highest_NQR_line_MHz": 5.93}, "Pt": {"Vzz_1e21_V_per_m2": 5.59, "asymmetry": 0.82, "Vzz_axis": "along c"}, "Al1": {"Vzz_1e21_V_per_m2": 1.57, "asymmetry": 0.94, "isotope": "27Al", "quadrupole_coupling_size_MHz": 5.57, "highest_NQR_line_MHz": 1.49}, "Al2": {"Vzz_1e21_V_per_m2": -3.95, "asymmetry": 0.01, "isotope": "27Al", "quadrupole_coupling_size_MHz": 14.0, "highest_NQR_line_MHz": 4.2}, "Al3": {"Vzz_1e21_V_per_m2": 2.49, "asymmetry": 0.55, "isotope": "27Al", "quadrupole_coupling_size_MHz": 8.84, "highest_NQR_line_MHz": 2.52}}}, "ground_state": {"method": "r²SCAN", "program": "dft", "energy_above_hull_meV_per_atom": 84, "magnetic_order": "none"}, "notes_on_the_results": {"notes": ["At Pt, a coarser mesh of k-points changes the gradient by 11%.", "By Löwdin's projections in the DFT code, Pt's d orbitals hold 9.01 electrons, and dxy + dx²−y² − (dxz + dyz)/2 − dz² is −0.01, with z along the axis of Vzz. These counts move charge from anions to cations, so they compare only between sites with like neighbours, and to about 0.03 electron. A positive imbalance makes Vzz more positive, but uneven p orbitals, which aren't counted, often outweigh it.", "The gradient at Pt is what is left of large parts that cancel.", "At Sr, Al1, Al2 and Al3, a coarser mesh of k-points may change the gradient by up to a quarter, or by 0.04 × 10²¹ V/m² where it is small.", "Where the asymmetry is near 1, Vzz's sign and axis say little."]}, "run_times": {"this_property": ["r²SCAN single point with electric field gradients (12 atoms, 750 k-points): 77 s on 4 vCPUs (Intel Xeon).", "r²SCAN single point with electric field gradients on a coarser k-mesh as a check (12 atoms, 360 k-points): 22 s on 4 vCPUs (Intel Xeon).", "r²SCAN single point (12 atoms, 360 k-points): 22 s on 4 vCPUs (AMD EPYC).", "Together these used 8.1 vCPU-minutes."]}}